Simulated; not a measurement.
{"formula": "Ca3AlP3", "space_group": "P2_1/c", "property": "refractive index and optical absorption", "method": {"name": "r²SCAN by independent particles, moved to HSE06's gap, without excitons, local fields, phonons or spin–orbit coupling", "program": "dft", "known_error": "In our tests on 54 crystals with direct gaps over 1.2 eV, it missed the refractive index measured below the gap by 3% on average, while Abbe numbers were about a quarter too high, and absorption near the edge was often only half the measured."}, "notes": ["The onsets share the error of HSE06's gap. In our tests on 150 semiconductors to which it gave 1 to 4 eV, HSE06 missed the measured gap by 0.3 eV on average, and was up to about 1 eV too narrow in ionic ones.", "The remaining notes are on the crystal's structure and ground state.", "The gap in r²SCAN is typically 20 to 30% too narrow, by our tests."], "caution": "The crystal's structure or ground state is in some doubt; see the notes after the results.", "structure": {"cell": {"a": 8.086, "b": 7.235, "c": 11.306, "beta": 99.04}, "sites": [["Ca", "4e", 0.0941, 0.2377, 0.081], ["Ca", "4e", 0.2127, 0.7404, 0.2189], ["Ca", "4e", 0.4021, 0.1815, 0.8817], ["Al", "4e", 0.3194, 0.5814, 0.9615], ["P", "4e", 0.1047, 0.0745, 0.3385], ["P", "4e", 0.2483, 0.6093, 0.4899], ["P", "4e", 0.4324, 0.0702, 0.641]], "relaxed_in": "r²SCAN", "starting_structure": "a calculated one from the Alexandria database"}, "values": {"refractive_index_at_long_wavelengths": 2.72, "electronic_permittivity": 7.39, "refractive_index_at_589_nm": 3.05, "refractive_index_at_589_nm_by_polarisation": {"at 27° from c": 2.99, "along b": 3.07, "at 36° from a": 3.1}, "birefringence_at_long_wavelengths": 0.058, "birefringence_at_589_nm": 0.108, "abbe_number": null, "onset_of_direct_absorption_at_1_per_μm_eV": 2.65, "onset_above_band_gap_eV": 0.43, "onset_of_direct_absorption_at_10_per_μm_eV": 2.72, "direct_absorption_at_589_nm_per_μm": 0, "efficiency_of_an_ideal_solar_cell_0.5_μm_thick_by_direct_absorption_percent": 8.5}, "ground_state": {"method": "r²SCAN", "program": "dft", "energy_above_hull_meV_per_atom": 12, "magnetic_order": "none"}, "notes_on_the_results": {"notes": ["Every transition is moved up by 0.40 eV, which makes the least direct gap 2.22 eV, as in HSE06. That is also its band gap.", "The transition across r²SCAN's least direct gap, at Γ, is forbidden or nearly so: its Kane energy 2|p|²/m is under 0.01 eV. The first transition at that point whose mean Kane energy is 1 eV or more lies 0.47 eV higher.", "Direct absorption that is under 1 per μm, but can still matter in a thick piece, begins at the least direct gap of 2.22 eV.", "Some polarisation reaches 1 per μm at 2.64 eV, and at 2.75 eV all of them do, a spread of 0.12 eV. The first polarisation lies at 37° from c and the last at 34° from a, 85° apart.", "Up to 9 eV, the mean ε₂, smoothed by 0.1 eV, has a peak of 12 at 4.6 eV.", "The mean index rises by 0.4355 from 656 to 486 nm, for an Abbe number of 4.7, which doesn't count, since the crystal absorbs at or near those wavelengths.", "Sunlight (AM1.5G) offers 10.3 mA/cm² above the band gap of 2.22 eV, of which a film 500 nm thick on a mirror, with no reflection at its front, absorbs 4.9. With only the radiative loss of a perfect absorber with that gap, a film's efficiency would be 8.5%.", "The remaining notes are on the crystal's structure and ground state.", "The crystal lies 12 meV per atom above another structure of this formula, one built by analogy with a form of Ca₃InP₃, in space group Pnma."]}, "run_times": {"this_property": ["HSE06 single point with band energies (28 atoms, 18 k-points, bands at 7 k-points): 28 s on 32 vCPUs (AMD EPYC).", "r²SCAN single point with independent-particle optics (28 atoms, 36 k-points, 18-point k-mesh for the optics, 277 bands, k·p interpolation between the k-points): 64 s on 16 vCPUs (AMD EPYC).", "r²SCAN single point with independent-particle optics (28 atoms, 36 k-points, 1 k-point for the optics, 107 empty bands): 19 s on 16 vCPUs (AMD EPYC).", "Together these used 37 vCPU-minutes."]}}